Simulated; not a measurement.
{"formula": "Sr2FeGa3", "space_group": "P6_3/mmc", "property": "Bader charges", "method": {"name": "r²SCAN, with Bader's analysis of the density", "program": "our DFT code", "known_error": "In our tests on over 100 crystals, our DFT code's and VASP's mean charges of an element differed by 0.01 e in the median, and by about 0.3 e at most, in perchlorates, where our DFT code's match a calculation with all the electrons."}, "notes": ["A Bader charge is not an oxidation state: in a salt it's usually smaller, and in an alloy it also counts how the atoms share the space.", "Our own script averages the atoms' charges, and gives any maximum of the density on a bond between two like atoms of a non-metal or metalloid to those atoms.", "Electrons between the atoms, as in an electride, count as an atom's unless the density has a maximum there.", "The remaining notes are on the crystal's structure and ground state.", "r²SCAN puts the magnetic metals Cr, Fe and Co too low in energy beside many of their compounds, so one that has been made can seem unstable, most of all where that element is among its competing phases.", "r²SCAN can give a metal moments that are too large, or that the real one lacks, and can choose the wrong order."], "caution": "The crystal's structure or ground state is in some doubt; see the notes after the results.", "structure": {"cell": {"a": 6.092, "c": 8.421}, "sites": [["Sr", "4f", "1/3", "2/3", 0.0479], ["Fe", "2a", 0, 0, 0], ["Ga", "6h", 0.8549, 0.7098, 0.25]], "relaxed_in": "r²SCAN", "starting_structure": "a guess, made by putting other elements into a known structure and scaling its cell"}, "values": {"mean_charges_e": {"Sr": 1.27, "Fe": -0.2, "Ga": -0.78}, "mean_basin_volumes_Å3": {"Sr": 19.9, "Fe": 18.5, "Ga": 25.7}}, "ground_state": {"method": "r²SCAN", "program": "our DFT code", "energy_above_hull_meV_per_atom": 192, "magnetic_order": "antiferromagnetic", "kind_of_order_is_decided_in_this_method": false}, "notes_on_the_results": {"notes": ["The remaining notes are on the crystal's structure and ground state.", "The magnetic order is undecided, since the lowest states are too close to rank with confidence."]}, "run_times": {"this_property": ["Our DFT code, r²SCAN single point with Bader charges (12 atoms, 384 k-points, spin-polarised): 44 s on 16 vCPUs (AMD EPYC)."]}}